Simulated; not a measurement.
{"formula": "BaIrO3", "space_group": "C2/c", "property": "plasma frequency and Fermi velocity", "method": {"name": "r²SCAN", "program": "The DFT code and BoltzTraP2 26.3.1", "known_error": "In our tests on 28 metals, its plasma frequencies missed the measured ones by 13% in the median and were mostly too high, most of all in the magnets Fe and FeSn, at 1.7 and 2.6 times the measured."}, "notes": ["BoltzTraP2 interpolated the bands from 2913 irreducible k-points. The sums over the Fermi surface are at 300 K, without spin–orbit coupling. The plasma frequency is Drude's, unscreened. All electrons are taken to have one mean free path λ, which isn't calculated. Correlations that make electrons heavier are left out.", "These are the figures of the magnetic order that is given, and can change much with that order.", "The remaining notes are on the crystal's structure and ground state.", "The measured crystal that matches it was made under high pressure, and may be only metastable at normal pressure.", "A real form can lie above another if it is made at high pressure or temperature. DFT can also misrank two forms, as r²SCAN puts rutile above anatase, and hcp Co above bcc.", "Without a U, r²SCAN can turn an insulating oxide or halide with moments into a metal.", "The magnetic orders were compared without spin–orbit coupling, which is strong on Ir, and can change which is lowest.", "r²SCAN can give a metal moments that are too large, or that the real one lacks, and can choose the wrong order."], "caution": "The crystal's structure or ground state is in some doubt; see the notes after the results.", "values": {"plasma_frequency_eV": 1.07, "rms_fermi_velocity_1e5_m_per_s": 1.23, "resistivity_times_mean_free_path_1e-16_ohm_m2": 57.9, "lowest_plasma_frequency_eV": 0.82, "highest_plasma_frequency_eV": 1.42, "resistivity_times_mean_free_path_along_best_axis_1e-16_ohm_m2": 35.8, "resistivity_times_mean_free_path_along_worst_axis_1e-16_ohm_m2": 87.1, "spin_polarisation_of_current_percent": -89}, "structure": {"cell": {"a": 5.759, "b": 9.905, "c": 14.414, "beta": 91.91}, "sites": [["Ba", "4e", 0, 0.0038, 0.25], ["Ba", "8f", 0.0097, 0.3336, 0.5937], ["Ir", "4a", 0, 0, 0], ["Ir", "8f", 0.0102, 0.3349, 0.1546], ["O", "4e", 0, 0.4858, 0.25], ["O", "8f", 0.0459, 0.1548, 0.0874], ["O", "8f", 0.2021, 0.0892, 0.9079], ["O", "8f", 0.2196, 0.4097, 0.4429], ["O", "8f", 0.2765, 0.2367, 0.7425]], "relaxed_in": "r²SCAN", "starting_structure": "a measured one from the Crystallography Open Database"}, "ground_state": {"method": "r²SCAN", "program": "dft", "energy_above_hull_meV_per_atom": 36, "magnetic_order": "ferromagnetic"}, "notes_on_the_results": {"notes": ["The plasma frequency is 1.42 eV at 21° from the normal to the ab plane, 0.88 at 21° from a and 0.82 along b, with a root mean square of 1.07.", "The resistivity times λ is 35.8 × 10⁻¹⁶ Ω m² at 22° from the normal to the ab plane, 80.6 at 22° from a and 87.1 along b, with a harmonic mean of 57.9.", "The mean plasma frequency is 0.25 eV for the majority spin and 1.05 eV for the minority spin, which add in squares. In these sums the two spins have 0.05 and 0.35 states per eV and atom, with root-mean-square velocities of 0.85 and 1.27 × 10⁵ m/s. With one relaxation time, the current's spin polarisation is 89%, in favour of the minority spin.", "The remaining notes are on the crystal's structure and ground state.", "The crystal lies 36 meV per atom above another structure of this formula, one from our own calculations in space group Pnma.", "Spin–orbit coupling takes the ground state's density of states at the Fermi level from 0.40 to 0.49 per eV per atom.", "Spin–orbit coupling takes the ground state's largest spin moment from 0.64 to 0.29 μB."]}, "run_times": {"this_property": ["r²SCAN single point with band energies, 17 runs (30 atoms, 256 k-points, spin-polarised): from 88 s (bands at 57 k-points) to 10 min (bands at 416 k-points) on 16 vCPUs, summing to 70 min.", "BoltzTraP2, band interpolation and Boltzmann transport, 5 runs (30 atoms, 18 bands): from 4 s (57 irreducible k-points) to 43 s (2,913 irreducible k-points) on 4 vCPUs, summing to 66 s.", "Together these used 19 vCPU-hours."]}}